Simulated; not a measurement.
{"formula": "Pb(BF4)Br", "space_group": "C2/m", "property": "refractive index and optical absorption", "method": {"name": "r²SCAN with spin–orbit coupling, by independent particles, with the shift that would give HSE06's gap without the coupling, and without excitons, local fields or phonons", "program": "dft", "known_error": "In our tests it missed 15 measured gaps of compounds of Tl, Pb or Bi by 0.4 eV on average, mostly too low, and eight refractive indices were 4% too high."}, "notes": ["Each transition is smeared by 0.1 eV, which limits how well an onset is placed.", "Local fields, which are strong in a molecule or a molecular ion, would lower the index most along its bonds, and can halve the birefringence.", "In our tests on five halides of Tl or Pb, HSE06's gap with the coupling was 0.4 to 1.0 eV narrower than the measured one.", "The remaining notes are on the crystal's structure and ground state.", "Without spin–orbit coupling, the gap in r²SCAN+rVV10 of a halide of Tl or Pb is typically about 10% too narrow.", "With spin–orbit coupling a gap in r²SCAN+rVV10 is usually too narrow, so it needn't be nearer the real one than the gap without."], "caution": "The crystal's structure or ground state is in some doubt; see the notes after the results.", "structure": {"cell": {"a": 10.496, "b": 7.217, "c": 7.077, "beta": 107.99}, "sites": [["Pb", "4i", 0.2116, 0, 0.1582], ["B", "4i", 0.3683, 0, 0.7558], ["Br", "4i", 0.0348, 0, 0.758], ["F", "4i", 0.2858, 0, 0.5598], ["F", "4i", 0.5008, 0, 0.767], ["F", "8j", 0.1624, 0.3429, 0.1432]], "relaxed_in": "r²SCAN+rVV10", "starting_structure": "a calculated one from the Alexandria database"}, "values": {"refractive_index_at_long_wavelengths": 1.74, "electronic_permittivity": 3.04, "refractive_index_at_589_nm": 1.79, "refractive_index_at_589_nm_by_polarisation": {"along b": 1.62, "at 30° from c": 1.85, "at 48° from a": 1.89}, "birefringence_at_long_wavelengths": 0.236, "birefringence_at_589_nm": 0.275, "abbe_number": 22, "onset_of_direct_absorption_at_1_per_μm_eV": 4.32, "onset_above_band_gap_eV": 0.15, "onset_of_direct_absorption_at_10_per_μm_eV": 4.59, "direct_absorption_at_589_nm_per_μm": 0, "efficiency_of_an_ideal_solar_cell_0.5_μm_thick_by_direct_absorption_percent": 0.0}, "ground_state": {"method": "r²SCAN+rVV10", "program": "dft", "energy_above_hull_meV_per_atom": 50, "magnetic_order": "none"}, "notes_on_the_results": {"notes": ["Every transition is moved up by 0.62 eV, which without the coupling would make the least direct gap 4.97 eV, as in HSE06. The coupling narrows r²SCAN's least direct gap by 0.65 eV, to 3.69 eV, which the shift makes 4.32 eV. It narrows r²SCAN's band gap by 0.54 eV, and the same change turns the 4.71 eV in HSE06 into 4.17 eV.", "Some polarisation reaches 1 per μm at 4.32 eV, and at 4.56 eV all of them do, a spread of 0.25 eV. The first polarisation lies perpendicular to the ab plane and the last along b, 90° apart.", "Up to 11 eV, the mean ε₂, smoothed by 0.1 eV, has peaks of 2.6 at 5.3 eV, 2.5 at 5.9 eV and 5.5 at 7.7 eV.", "Without the coupling, by the same functional and shift, absorption would reach 1 per μm at 5.20 eV, which is 0.49 eV above its band gap of 4.71 eV; the spread between polarisations would be 0.12 eV; the index at 589 nm would be 1.75; the Abbe number would be 28.7; a film's efficiency would be 0.0%.", "The remaining notes are on the crystal's structure and ground state.", "The crystal's strongest bonds, judged by their lengths, formed layers before its relaxation, and now form a three-dimensional network."]}, "run_times": {"this_property": ["r²SCAN single point (14 atoms, 48 k-points): 14 s on 4 vCPUs (Intel Xeon).", "r²SCAN single point (14 atoms, 180 k-points): 9 s on 16 vCPUs (Intel Xeon).", "r²SCAN single point with band energies, 2 runs (14 atoms, 48 k-points): 6 s (bands at 73 k-points) and 15 s (bands at 108 k-points) on 16 vCPUs.", "r²SCAN single point with band energies (14 atoms, 48 k-points, bands at 30 k-points): 26 s on 4 vCPUs (Intel Xeon).", "HSE06 single point with band energies (14 atoms, 3×3×3 k-mesh, bands at 9 k-points): 11 s on 16 vCPUs (AMD EPYC).", "r²SCAN+SOC single point with band energies (14 atoms, 48 k-points, with a search for the band edges over many further k-points): 10 s on 16 vCPUs (Intel Xeon).", "r²SCAN+SOC single point with independent-particle optics (14 atoms, 48 k-points, 1,296-point k-mesh for the optics, 206 bands): 12 min on 16 vCPUs (Intel Xeon).", "r²SCAN single point with independent-particle optics (14 atoms, 48 k-points, 1,296-point k-mesh for the optics, 103 bands): 31 s on 16 vCPUs (AMD EPYC).", "r²SCAN single point with independent-particle optics (14 atoms, 75 k-points, 103 bands, k·p interpolation between the k-points): 82 s on 4 vCPUs (Intel Xeon).", "Together these used 3.6 vCPU-hours."]}}